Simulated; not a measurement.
{"formula": "Zn(N3)2", "space_group": "C2", "property": "dielectric response", "method": {"name": "r²SCAN perturbation theory, at 0 K", "program": "dft", "known_error": "In our tests against measurements, in r²SCAN, electronic permittivities of main-group and closed-shell compounds were typically 4% too high (65 crystals), and static ones under 20 were 4% off (85, mostly measured at room temperature)."}, "notes": ["The indices and the reflectance, at normal incidence, hold well below the gap and above the vibrations, and the polarisability is by Clausius and Mossotti's relation. A single permittivity is a mean over directions, and the single index and the reflectance follow from the mean electronic permittivity. The principal indices are listed lowest first, and the birefringence is their spread.", "Tensors have x along a and y in the plane of a and b, and a Born tensor is that of the atom at its site's listed position, with a row for each direction of the field. An element's sites are numbered in the structure's order.", "The listed frequencies are harmonic, at Γ and transverse, with each degenerate set given once. Stability away from Γ wasn't calculated.", "The static permittivity is for a cell that keeps its shape, so it leaves out any part from a piezoelectric strain.", "The remaining notes are on the crystal's structure and ground state.", "r²SCAN makes azides too stable beside N₂. So an azide can seem stable though the real one would release energy by giving off N₂.", "The gap in r²SCAN is typically 20 to 30% too narrow, by our tests."], "structure": {"cell": {"a": 10.97, "b": 5.635, "c": 7.185, "beta": 117.37}, "sites": [["Zn", "4c", 0.1412, 0, 0.931], ["N", "2a", 0, 0.4399, 0], ["N", "2a", 0, 0.641, 0], ["N", "2a", 0, 0.8579, 0], ["N", "2b", 0, 0.1806, 0.5], ["N", "4c", 0.0848, 0.1899, 0.6738], ["N", "4c", 0.1555, 0.6727, 0.4965], ["N", "4c", 0.1875, 0.6871, 0.6706], ["N", "4c", 0.2191, 0.7072, 0.856]], "relaxed_in": "r²SCAN", "starting_structure": "a calculated one from the Materials Cloud three-dimensional crystals database, as copied in the data set Massive Atomic Diversity"}, "values": {"static_permittivity": 4.97, "electronic_permittivity": 2.92, "ionic_permittivity": 2.05, "refractive_index": 1.71, "principal_refractive_indices": [1.514, 1.668, 1.923], "birefringence": 0.409, "reflectance_below_the_gap": 0.069, "electronic_polarisability_Å3_per_formula_unit": 9.2, "static_permittivity_tensor": [[4.54, 0, 0.23], [0, 4.22, 0], [0.23, 0, 6.16]], "electronic_permittivity_tensor": [[2.3, 0, -0.06], [0, 2.78, 0], [-0.06, 0, 3.7]], "born_charges_e": [{"site": "Zn", "mean": 2.26, "tensor": [[1.91, -0.06, 0.04], [0.26, 2.18, 0.13], [-0.09, 0.16, 2.68]]}, {"site": "N1", "mean": -0.7, "tensor": [[-0.08, 0, 0], [0, -1.89, 0], [-0.02, 0, -0.14]]}, {"site": "N2", "mean": 1.07, "tensor": [[-0.26, 0, 0.05], [0, 3.44, 0], [0.07, 0, 0.05]]}, {"site": "N3", "mean": -1.51, "tensor": [[-1.07, 0, 0.15], [0, -2.73, 0], [0.28, 0, -0.73]]}, {"site": "N4", "mean": 1.39, "tensor": [[0.4, 0, 0.98], [0, 0.04, 0], [1.48, 0, 3.72]]}, {"site": "N5", "mean": -1.3, "tensor": [[-0.51, 0, -0.57], [-0.02, -0.53, 0.05], [-0.69, 0.09, -2.85]]}, {"site": "N6", "mean": -0.74, "tensor": [[-0.2, -0.02, 0.33], [0, -0.09, -0.13], [0.35, -0.12, -1.92]]}, {"site": "N7", "mean": 1.15, "tensor": [[0.11, 0.09, -0.74], [0.06, -0.05, 0.32], [-0.75, 0.37, 3.39]]}, {"site": "N8", "mean": -1.5, "tensor": [[-0.82, 0.31, 0.36], [0.2, -0.93, -0.08], [0.28, -0.06, -2.75]]}], "infrared_active_frequencies_cm-1": [54, 72, 86, 98, 105, 119, 131, 135, 150, 163, 166, 180, 184, 188, 225, 231, 254, 279, 290, 370, 422, 423, 459, 598, 599, 599, 616, 639, 707, 713, 721, 1309, 1326, 1333, 1452, 2179, 2208, 2223, 2230], "permittivity_that_each_adds": [0.23, 0.21, 0.03, 0.14, 0.0, 0.06, 0.0, 0.08, 0.01, 0.17, 0.06, 0.09, 0.01, 0.13, 0.07, 0.04, 0.0, 0.2, 0.09, 0.12, 0.05, 0.04, 0.01, 0.0, 0.0, 0.0, 0.0, 0.0, 0.01, 0.01, 0.01, 0.01, 0.02, 0.0, 0.0, 0.03, 0.02, 0.06, 0.0], "other_optical_frequencies_cm-1": [], "highest_polar_longitudinal_frequency_cm-1": 2291}, "ground_state": {"method": "r²SCAN", "program": "dft", "energy_above_hull_meV_per_atom": 415, "magnetic_order": "none"}, "notes_on_the_results": {"notes": ["Of the 2.05 that the ions add to the mean permittivity, 0.23 comes from the vibration at 54 cm⁻¹ (kinetic energy 91% N), 0.21 from that at 72 cm⁻¹ (87% N and 13% Zn) and 0.20 from that at 279 cm⁻¹ (56% N and 44% Zn). The polar vibrations' mean frequency, weighted by what each adds and taken over inverse squares, is 109 cm⁻¹.", "The lowest optical vibration's kinetic energy is 91% N, and the highest one's 100% N."]}, "run_times": {"this_property": ["r²SCAN DFPT Γ-point phonons, permittivity and Born charges with their ground state (14 atoms, 48 k-points, further k-points of its own for the field's response): 36 s on 16 vCPUs (AMD EPYC)."]}}